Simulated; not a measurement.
{"formula": "Li2NiGe3O8", "space_group": "P4_332", "property": "orbital make-up of the electronic states", "method": {"name": "r²SCAN+U (U = 2.4 eV on Ni), with Löwdin's projections of the states", "program": "our DFT code", "known_error": "In our tests on eleven compounds of Cr to Ni, VASP's U, which acts on other orbitals than our DFT code's, gave the d states 1 to 9 points more of the valence edge, in one made the lowest empty state another band's, and moved the d states' centre up by up to 0.4 eV and the anion's p down by up to 0.6 in the five where those were compared, while another choice of orbitals often changes a share by 10 to 60% of itself."}, "notes": ["Our DFT code projects the states on free atoms' orbitals, made orthogonal by Löwdin's method, and our own script averages over energy, so counts and shares are approximate.", "A shell's centre is the mean energy of the middle 80% of its filled states, over all its element's atoms, and its marks are the means around their 10% and 90% points. Its count includes its share of the bonds, so a formally empty shell has one too.", "What a shell has below the lowest energy that is counted, as in the 2s bands of N, O and F, is left out, so its count can be short.", "Energies are from the valence-band top, and states are counted down to −12 eV, or −17 for Ge 4s. A shell may have gaps between its marks, so its centre is a mean and needn't be a level. Weight in a distant band can pull a mark far out, and the centre too.", "The U lowers the filled states of the shell that it acts on and raises the empty ones, so these figures depend on its size.", "The shares of the highest filled and the lowest empty state are means over any states that are degenerate with them. Those within 0.3 eV can differ, since a flatter band nearby can outweigh that state.", "The remaining notes are on the crystal's structure and ground state.", "In our tests on oxides of divalent Mn or Ni, the gap in r²SCAN with a U was mostly too narrow, by up to 1.8 eV.", "r²SCAN+U can choose the wrong magnetic order, or give one to a crystal that really has none."], "caution": "Some of these results are doubtful; see the notes after them.", "values": {"filled_shells": {"Ni 3d": {"electrons_per_atom": 8.2, "centre_eV": -2.25, "lower_mark_eV": -4.9, "upper_mark_eV": -0.7}, "Ge 4s": {"electrons_per_atom": 0.6, "centre_eV": -7.77, "lower_mark_eV": -8.5, "upper_mark_eV": -5.8}, "Ge 4p": {"electrons_per_atom": 0.9, "centre_eV": -4.84, "lower_mark_eV": -6.1, "upper_mark_eV": -2.8}, "O 2p": {"electrons_per_atom": 5.1, "centre_eV": -3.03, "lower_mark_eV": -6.4, "upper_mark_eV": -1.1}}, "shares_within_0.3_eV_of_the_valence_band_top_percent": {"O 2p": 72, "Ni 3d": 25, "Ge 4p": 1, "the rest": 2}, "shares_within_0.3_eV_of_the_conduction_band_bottom_percent": {"Ge 4s": 25, "O 2p": 14, "Ni 3d": 1, "the rest": 60}, "shares_of_the_highest_filled_state_percent": {"O 2p": 74, "Ni 3d": 24, "the rest": 2}, "shares_of_the_lowest_empty_state_percent": {"Ge 4s": 24, "O 2p": 11, "Ni 3d": 1, "the rest": 64}, "other_spins_edge_below_the_valence_band_top_eV": 0.76, "other_spins_edge_above_the_conduction_band_bottom_eV": 0.07, "top_and_bottom_have_opposite_spins": false}, "structure": {"cell": {"a": 8.189}, "sites": [["Li", "8c", 0.5034, 0.5034, 0.5034], ["Ni", "4a", 0.125, 0.125, 0.125], ["Ge", "12d", 0.125, 0.6222, 0.6278], ["O", "8c", 0.3659, 0.3659, 0.3659], ["O", "24e", 0.1, 0.8731, 0.1063]], "relaxed_in": "r²SCAN+U (U = 2.4 eV on Ni)", "starting_structure": "a measured one from the Crystallography Open Database"}, "ground_state": {"method": "r²SCAN+U", "program": "our DFT code", "energy_above_hull_meV_per_atom": 0, "magnetic_order": "ferromagnetic", "kind_of_order_is_decided_in_this_method": false}, "notes_on_the_results": {"notes": ["The rest of the states lies in shells that aren't named, such as most elements' outer s, or in no orbital, as between the atoms. At the conduction-band bottom it is so large that the named shells are a poor description. Most metals' empty p shells aren't projected on, so their neighbours' counts and shares take in part of that weight.", "The remaining notes are on the crystal's structure and ground state.", "The magnetic order is undecided, since the lowest states are too close to rank with confidence.", "The gap depends on the order: in r²SCAN+U and on the same k-points, another state, with opposed spins and no net moment, has a gap that is 0.05 eV wider."]}, "run_times": {"this_property": ["Our DFT code, r²SCAN+U single point with density of states (56 atoms, 3×3×3 k-mesh, 7×7×7 k-mesh for the density of states, spin-polarised): 3.5 min on 16 vCPUs (AMD EPYC)."]}}